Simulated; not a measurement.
{"formula": "CH3NH3SnBr3", "space_group": "Pm", "property": "Mössbauer parameters", "of": {"nucleus": "119Sn"}, "method": {"name": "r²SCAN+rVV10", "program": "dft", "known_error": "In our tests its isomer shifts missed 27 measured ones by 0.12 mm/s on average, and its splittings were typically a quarter off, and too large for tin(II)."}, "notes": ["The parameters are for atoms at rest. Velocities are for the γ ray of 23.87 keV. The splitting has the sign of eQVzz, for the excited level's tabulated quadrupole moment Q of −132 mb (Stone, IAEA, INDC(NDS)-0833, 2021).", "The isomer shift is against CaSnO₃ or SnO₂, from the density at the nucleus by a straight line that is fitted to the measured shifts of 27 sites. How well it ranks similar crystals hasn't been tested.", "Spin–orbit coupling is left out, which can move the gradients at and beside Sn. In our tests it moved some heavy elements' by next to nothing, and Bi's in Bi₂Se₃ by over half.", "The remaining notes are on the crystal's structure and ground state.", "With spin–orbit coupling a gap in r²SCAN+rVV10 is usually too narrow, so it needn't be nearer the real one than the gap without."], "caution": "The crystal's structure or ground state is in some doubt; see the notes after the results.", "values": {"sites": {"Sn": {"isomer_shift_mm_per_s": 3.91, "quadrupole_splitting_mm_per_s": 0.28, "Vzz_1e21_V_per_m2": -3.28, "asymmetry": 0.32, "Vzz_axis": "at 29° to its shortest bond (to Br)"}}}, "structure": {"cell": {"a": 5.846, "b": 5.796, "c": 5.934, "beta": 97.4}, "sites": [["N", "1a", 0, 0, 0], ["H", "1a", 0.1042, 0, 0.153], ["H", "1a", 0.0245, 0, 0.6497], ["H", "2c", 0.2481, 0.1542, 0.8202], ["H", "2c", 0.8962, 0.1437, 0.9943], ["Sn", "1b", 0.5802, 0.5, 0.378], ["C", "1a", 0.1412, 0, 0.808], ["Br", "1a", 0.5573, 0, 0.3512], ["Br", "1b", 0.1058, 0.5, 0.3606], ["Br", "1b", 0.6555, 0.5, 0.8472]], "relaxed_in": "r²SCAN+rVV10", "starting_structure": "a calculated one from the Alexandria database"}, "ground_state": {"method": "r²SCAN+rVV10", "program": "dft", "energy_above_hull_meV_per_atom": 41, "magnetic_order": "none"}, "notes_on_the_results": {"notes": ["By Löwdin's projections, Sn's valence shell holds 1.90 s and 1.58 p electrons, of which the p orbital along the axis of Vzz holds 0.55 electrons, and the two across it 0.51 each on average. These counts move charge from anions to cations, so they compare only between sites with like neighbours, and to about 0.03 electron. In our tests an imbalance of under 0.2 electron followed the gradient poorly. In a few test crystals an s electron was worth about +3.6 mm/s of shift, and a p electron −0.4.", "The remaining notes are on the crystal's structure and ground state.", "The crystal's relaxation moved far from the starting structure.", "At its size, the gap in r²SCAN+rVV10 is typically 20 to 40% too narrow, by our tests, and can be under half the real one."]}, "run_times": {"this_property": ["r²SCAN+rVV10 single point with electric field gradients (12 atoms, 200 k-points): 8 s on 16 vCPUs (Intel Xeon).", "r²SCAN+rVV10 single point (12 atoms, 200 k-points): 11 s on 16 vCPUs (Intel Xeon).", "Together these used 5.1 vCPU-minutes."]}}